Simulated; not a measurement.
{"molecule": "Zr(OMe)4(OMe2)", "what": "How (dimethyl ether)tetramethoxozirconium ionises, takes up an electron and breaks into ions, in the gas", "formula": "C6H18O5Zr", "ligands": {"OMe": "methoxo", "OMe2": "dimethyl ether"}, "about": "Each species is calculated as one molecule in vacuum, in its lowest form found. Molecules are chosen to fill series, and some have never been made.", "series": ["The ions of M(OMe)4(OMe2), in the gas", "The ions of Zr(OMe2)X4, in the gas", "The ions of Zr(OMe)4L (L neutral), in the gas", "Ions by the loss of OMe from M(OMe)4(OMe2), in the gas", "Ions by the loss of X from Zr(OMe2)X4, in the gas", "Ions by the loss of OMe from Zr(OMe)4L (L neutral), in the gas", "Ions by the loss of OMe2 from M(OMe)4(OMe2), in the gas", "Ions by the loss of OMe2 from Zr(OMe2)X4, in the gas", "Ions by the loss of L from Zr(OMe)4L (L neutral), in the gas"], "method": {"program": "PySCF 2.15.1, with density fitting. Our own code converges most of its orbitals, by direct minimisation, moves the atoms, and does some of its sums in a faster order.", "structures": "Relaxed in ωB97X-D3(BJ) and def2-TZVP (def2-SVP on C and H past 12 atoms), with core potentials beyond Kr, and with diffuse s and p functions for an anion. Differences of its forces gave the harmonic vibrations. Hirshfeld's charges and spins rest on spherical, spin-restricted Hartree–Fock atoms in their ground configurations, with fractional fillings.", "search": "A neutral's shapes, conformers and spins were searched with the learned potential OrbMol-v2, and then with DFT. Each ion was relaxed in its likely spins, first in def2-SVP, from the neutral's structure, from forms that the potential proposed and, with up to 8 atoms, from stretched and bent ones. It's the lowest form that any start reached, even if its bonds changed. Other isomers weren't searched for, and may lie lower. For Zr(OMe)3(OMe2)⁻, a low form with other bonds that the search had passed over was then tried in ωB97M-V. Whatever its spin, such a further form is given only if, with the shared terms, it's over 0.05 eV below the first in ωB97M-V, and below it in another functional too.", "energies": "Differences of single points on those structures, with all electrons and scalar relativity (X2C), in x2c-TZVPPall with diffuse s, p and d functions (on H, x2c-TZVPall with a diffuse s). Each electronic state is the lowest found in ωB97X-D3(BJ), and the other methods start from it. Open shells are unrestricted, and so is a singlet where that was found to lower it. The main method is ωB97M-V, whose VV10 term is added after convergence, and B2GP-PLYP is a double hybrid. Each species has the spin that is lowest in ωB97M-V, unless all three other functionals put another lower. PBE0, and r²SCAN more so, tend to spread a hole or an extra electron too widely, which makes such ions too stable. An anion counts only if it holds its electron, in ωB97M-V and at its own structure, since the energy of one that doesn't depends on the basis.", "shared_terms": "Every method's value includes the same spin–orbit shift, from two-component X2C with Boettger's screening, in a split-valence basis, with 30% exact and 70% non-collinear Slater exchange, whose spin part is scaled where a transition metal's spin would otherwise change. In tests that scaling itself lowered a state by up to 0.14 eV (2% of an ionisation energy), and which states had it isn't recorded. The shift can also miss much of a degenerate level's lowering, which matters most in small radicals of heavy metals. Adiabatic values and thresholds are for 0 K, with the same unscaled zero-point energies. Vertical ones have none. An affinity is positive where the anion lies below the neutral.", "neutrals_whose_search_was_refined_in_PBE0-D3(BJ)_in_dft": ["Zr(OMe)4(OMe2)", "OCH3", "Zr(OMe)4", "Me2O"]}, "checks_against_measurements": ["On 24 measured vertical ionisation energies of transition metals' compounds (d⁰ and d¹⁰ halides and oxides, metallocenes and two carbonyls), ωB97M-V is off by a mean of 0.22 eV (2.3%), which passes the limit of 5% that was set beforehand, as do its trends. It had no case like this one, so this counts as unchecked.", "On 23 measured adiabatic ionisation energies of transition metals' compounds (small oxides, carbonyls, Cp compounds and three monofluorides), ωB97M-V is off by a mean of 0.22 eV (2.9%), which passes the limit of 5% that was set beforehand, as do its trends. It had no case like this one, so this counts as unchecked.", "On 36 measured adiabatic electron affinities of transition metals' compounds (mostly oxides and carbonyls, with only two halides), ωB97M-V is off by a mean of 0.20 eV (9.8%), which passes the limit of 12% that was set beforehand, as do its trends. It had no case like this one, so this counts as unchecked.", "On 14 measured vertical detachment energies (two thirds of them of metal halides' closed-shell anions), ωB97M-V is off by a mean of 0.13 eV (2.7%), but that is too few to judge. It gave no value for 1 more. Its mean signed error is -2.0%, and its largest is 0.22 eV. Its differences between related molecules are 17% off, and 5 of the 5 that are clearly not zero have the right sign. The other methods' mean errors are PBE0-D3(BJ) 11.1% on 14, r²SCAN-D4 15.0% on 14, B2GP-PLYP-D3(BJ) 5.4% on 14, CCSD(T) 1.2% on 14.", "On 16 measured thresholds of dissociative ionisation (of halomethanes, three hydrides and three carbonyls), ωB97M-V is off by a mean of 0.25 eV (2.1%), which passes the limit of 3% that was set beforehand, as do its trends. It had no case like this one, so this counts as unchecked.", "Vertical affinities and the other thresholds have no check of their own."], "check_of_the_search": "120 of these molecules, of up to 25 atoms, were drawn at random and calculated again from other starts, with twice the search. Of 63 main-group ones, 59 kept their ionisation energies and adiabatic affinity within 0.05 eV (about 0.5% of an ionisation energy), and in 1 a value changed by over 0.2 eV or only one search found the ion. Of 57 with a transition metal, 54 kept their ionisation energies and adiabatic affinity within 0.05 eV (about 0.5% of an ionisation energy), and in none a value changed by over 0.2 eV or only one search found the ion.", "check_in_a_second_code": "Psi4 1.11 repeated ωB97M-V's single points for 56 small molecules drawn at random, from its own first guess and with no search for the electronic state. Of 99 adiabatic ionisation energies and affinities, 88 agree within 0.02 eV (about 0.2% of an ionisation energy, or 1% of an affinity), and 9 differ by over 0.1 eV. In 8 of those Psi4's total energies are the higher, as they would be if it stopped in a higher state. The median difference is 0.3 meV. ", "ionisation": {"vertical_ionisation_energy": {"eV": {"ωB97M-V": 9.26, "PBE0-D3(BJ)": 8.69, "r²SCAN-D4": 8.21, "B2GP-PLYP-D3(BJ)": 9.09}, "agreement": "They agree on its sign, and span 1.05 eV (11% of ωB97M-V's).", "of_which_eV": {"spin–orbit": 0.0}}, "adiabatic_ionisation_energy": {"eV": {"ωB97M-V": 8.08, "PBE0-D3(BJ)": 7.91, "r²SCAN-D4": 7.83, "B2GP-PLYP-D3(BJ)": 8.09}, "agreement": "They agree on its sign, and span 0.26 eV (3% of ωB97M-V's).", "of_which_eV": {"zero-point": -0.05, "spin–orbit": 0.0}}, "the_ion's_relaxation_from_the_neutral's_structure_in_ωB97M-V_eV": -1.14, "the_orbital_that_is_emptied_in_ωB97M-V": {"percent_on": {"O 2p": 79, "H 1s": 14, "C 2p": 5}, "rms_radius_Å": 2.3, "without_that_electron_it_is_a": "doublet"}}, "attachment": {"adiabatic_electron_affinity": {"the_ion_is": "loosely held pieces", "eV": {"ωB97M-V": 1.02, "PBE0-D3(BJ)": 1.06, "r²SCAN-D4": 1.27, "B2GP-PLYP-D3(BJ)": 1.0}, "agreement": "They agree on its sign, and span 0.27 eV (26% of ωB97M-V's).", "of_which_eV": {"zero-point": 0.3, "spin–orbit": 0.0}}, "anion's_vertical_detachment_energy": {"the_ion_is": "loosely held pieces", "eV": {"ωB97M-V": 2.77, "PBE0-D3(BJ)": 2.86, "r²SCAN-D4": 2.82, "B2GP-PLYP-D3(BJ)": 2.7}, "agreement": "They agree on its sign, and span 0.16 eV (6% of ωB97M-V's).", "of_which_eV": {"spin–orbit": 0.0}}, "the_extra_electron's_orbital_in_the_relaxed_anion_in_ωB97M-V": {"percent_on": {"C 2p": 69, "O 2p": 25}, "rms_radius_Å": 1.5, "without_that_electron_it_is_a": "singlet"}, "notes": ["At the neutral's structure, Zr(OMe)4(OMe2)⁻ isn't bound in these calculations, so no vertical affinity is given.", "Zr(OMe)4(OMe2)⁻ has 1 stretched or broken C–H bond (4.53 Å), 1 stretched or broken C–O bond (3.67 Å) and 1 new C–H contact at a bonding distance (1.10 Å). Without the long bonds, its pieces are C5H14O5Zr (Hirshfeld charge -0.96) and CH4 (Hirshfeld charge -0.04).", "A spectrum is unlikely to show the adiabatic value, since that form is so unlike the neutral, and a barrier may lie between them.", "In the search's def2-SVP, the lowest form with the neutral's bonds is a doublet 1.6 eV higher, which may not be a minimum."]}, "breaking": {"a_threshold_is": "The least energy that an electron has to bring, for two parts at rest in their lowest forms. An ion can appear later than that, since no barrier or rate of breaking is calculated, and attachment happens only at the molecule's resonances, which aren't calculated either. A negative threshold means that the step gives out energy. To break a bond into neutrals or an ion pair, an electron usually has to excite the molecule first, which can take several eV more than the energy given. Only the breaks that are listed were calculated, and another, such as one within a ligand or the loss of H2 or HX, may need less.", "breaks": [{"parts": [{"species": "Zr(OMe)3(OMe2)", "name": "(dimethyl ether)trimethoxozirconium", "spins": {"Zr(OMe)3(OMe2)": "doublet", "Zr(OMe)3(OMe2)⁺": "singlet", "Zr(OMe)3(OMe2)⁻": "singlet"}, "in_ωB97M-V_eV": {"adiabatic ionisation energy": 4.22, "adiabatic electron affinity, to Zr(OMe)3(OMe2)⁻ (as loosely held pieces)": 0.02}, "notes": ["Zr(OMe)3(OMe2)⁻ has 1 stretched or broken Zr–O bond (5.14 Å). Without the long bond, its pieces are C3H9O3Zr (Hirshfeld charge -0.94) and C2H6O (Hirshfeld charge -0.06).", "In the search's def2-SVP, the lowest form with the neutral's bonds is a singlet 0.1 eV higher, which may not be a minimum.", "In ωB97M-V the form found of Zr(OMe)3(OMe2)⁻ lies 0.33 eV above Zr(OMe)4⁻ and CH3, which were calculated separately, so it's at best metastable, and a loose complex of those would be lower."]}, {"species": "OCH3", "name": "methoxy radical", "spins": {"OCH3": "doublet", "OCH3⁺": "singlet", "OCH3⁻": "singlet"}, "in_ωB97M-V_eV": {"adiabatic ionisation energy, to OCH3⁺ (rearranged)": 7.17, "adiabatic electron affinity": 1.46}, "notes": ["OCH3⁺ has 1 stretched or broken C–H bond (1.89 Å) and 1 new O–H contact at a bonding distance (0.98 Å).", "In the search's def2-SVP, the lowest form with the neutral's bonds is a triplet 3.5 eV higher, which may not be a minimum."]}], "thresholds": [{"bond dissociation energy at 0 K": "Zr(OMe)4(OMe2) → Zr(OMe)3(OMe2) + OCH3", "eV": {"ωB97M-V": 4.83, "PBE0-D3(BJ)": 4.61, "r²SCAN-D4": 4.61, "B2GP-PLYP-D3(BJ)": 4.93}, "agreement": "They agree on its sign, and span 0.32 eV (7% of ωB97M-V's).", "of_which_eV": {"zero-point": -0.15, "spin–orbit": 0.0}}, {"dissociative ionisation": "e⁻ + Zr(OMe)4(OMe2) → Zr(OMe)3(OMe2)⁺ + OCH3 + 2 e⁻", "eV": {"ωB97M-V": 9.04, "PBE0-D3(BJ)": 8.85, "r²SCAN-D4": 8.89, "B2GP-PLYP-D3(BJ)": 9.02}, "agreement": "They agree on its sign, and span 0.19 eV (2% of ωB97M-V's).", "of_which_eV": {"zero-point": -0.1, "spin–orbit": 0.0}, "dissociation_energy_of_Zr(OMe)4(OMe2)⁺_into_these_in_ωB97M-V_eV": 0.96}, {"dissociative ionisation": "e⁻ + Zr(OMe)4(OMe2) → Zr(OMe)3(OMe2) + OCH3⁺ (rearranged) + 2 e⁻", "eV": {"ωB97M-V": 12.0, "PBE0-D3(BJ)": 11.98, "r²SCAN-D4": 12.05, "B2GP-PLYP-D3(BJ)": 12.1}, "agreement": "They agree on its sign, and span 0.12 eV (1% of ωB97M-V's).", "of_which_eV": {"zero-point": -0.04, "spin–orbit": 0.0}, "dissociation_energy_of_Zr(OMe)4(OMe2)⁺_into_these_in_ωB97M-V_eV": 3.92}, {"dissociative attachment": "e⁻ + Zr(OMe)4(OMe2) → Zr(OMe)3(OMe2)⁻ (as loosely held pieces) + OCH3", "eV": {"ωB97M-V": 4.81, "PBE0-D3(BJ)": 4.61, "r²SCAN-D4": 4.67, "B2GP-PLYP-D3(BJ)": 4.91}, "agreement": "They agree on its sign, and span 0.30 eV (6% of ωB97M-V's).", "of_which_eV": {"zero-point": -0.22, "spin–orbit": 0.0}, "dissociation_energy_of_Zr(OMe)4(OMe2)⁻_into_these_in_ωB97M-V_eV": 5.83}, {"dissociative attachment": "e⁻ + Zr(OMe)4(OMe2) → Zr(OMe)3(OMe2) + OCH3⁻", "eV": {"ωB97M-V": 3.36, "PBE0-D3(BJ)": 3.24, "r²SCAN-D4": 3.22, "B2GP-PLYP-D3(BJ)": 3.43}, "agreement": "They agree on its sign, and span 0.21 eV (6% of ωB97M-V's).", "of_which_eV": {"zero-point": -0.18, "spin–orbit": 0.0}, "dissociation_energy_of_Zr(OMe)4(OMe2)⁻_into_these_in_ωB97M-V_eV": 4.39}, {"ion pair": "e⁻ + Zr(OMe)4(OMe2) → Zr(OMe)3(OMe2)⁺ + OCH3⁻ + e⁻", "eV": {"ωB97M-V": 7.58, "PBE0-D3(BJ)": 7.47, "r²SCAN-D4": 7.5, "B2GP-PLYP-D3(BJ)": 7.52}, "agreement": "They agree on its sign, and span 0.11 eV (1% of ωB97M-V's).", "of_which_eV": {"zero-point": -0.13, "spin–orbit": 0.0}}]}, {"parts": [{"species": "Zr(OMe)4", "name": "tetramethoxozirconium", "spins": {"Zr(OMe)4": "singlet", "Zr(OMe)4⁺": "doublet", "Zr(OMe)4⁻": "doublet"}, "in_ωB97M-V_eV": {"adiabatic ionisation energy": 9.0, "adiabatic electron affinity": -0.54}}, {"species": "Me2O", "name": "dimethyl ether", "spins": {"Me2O": "singlet", "Me2O⁺": "doublet"}, "in_ωB97M-V_eV": {"adiabatic ionisation energy": 9.73}, "notes": ["No form of Me2O⁻ was found that holds its electron and lies less than 1 eV above Me2O, in ωB97X-D3(BJ) and without zero-point energy."]}], "thresholds": [{"bond dissociation energy at 0 K": "Zr(OMe)4(OMe2) → Zr(OMe)4 + Me2O", "eV": {"ωB97M-V": 0.46, "PBE0-D3(BJ)": 0.37, "r²SCAN-D4": 0.45, "B2GP-PLYP-D3(BJ)": 0.47}, "agreement": "They agree on its sign, and span 0.10 eV (22% of ωB97M-V's).", "of_which_eV": {"zero-point": -0.07, "spin–orbit": 0.0}}, {"dissociative ionisation": "e⁻ + Zr(OMe)4(OMe2) → Zr(OMe)4⁺ + Me2O + 2 e⁻", "eV": {"ωB97M-V": 9.46, "PBE0-D3(BJ)": 9.19, "r²SCAN-D4": 9.11, "B2GP-PLYP-D3(BJ)": 9.51}, "agreement": "They agree on its sign, and span 0.40 eV (4% of ωB97M-V's).", "of_which_eV": {"zero-point": -0.11, "spin–orbit": 0.0}, "dissociation_energy_of_Zr(OMe)4(OMe2)⁺_into_these_in_ωB97M-V_eV": 1.38}, {"dissociative ionisation": "e⁻ + Zr(OMe)4(OMe2) → Zr(OMe)4 + Me2O⁺ + 2 e⁻", "eV": {"ωB97M-V": 10.19, "PBE0-D3(BJ)": 9.96, "r²SCAN-D4": 9.91, "B2GP-PLYP-D3(BJ)": 10.3}, "agreement": "They agree on its sign, and span 0.39 eV (4% of ωB97M-V's).", "of_which_eV": {"zero-point": -0.17, "spin–orbit": 0.0}, "dissociation_energy_of_Zr(OMe)4(OMe2)⁺_into_these_in_ωB97M-V_eV": 2.11}, {"dissociative attachment": "e⁻ + Zr(OMe)4(OMe2) → Zr(OMe)4⁻ + Me2O", "eV": {"ωB97M-V": 1.0, "PBE0-D3(BJ)": 0.86, "r²SCAN-D4": 0.8, "B2GP-PLYP-D3(BJ)": 1.1}, "agreement": "They agree on its sign, and span 0.30 eV (30% of ωB97M-V's).", "of_which_eV": {"zero-point": -0.14, "spin–orbit": 0.0}, "dissociation_energy_of_Zr(OMe)4(OMe2)⁻_into_these_in_ωB97M-V_eV": 2.02}, {"ion pair": "e⁻ + Zr(OMe)4(OMe2) → Zr(OMe)4⁻ + Me2O⁺ + e⁻", "eV": {"ωB97M-V": 10.73, "PBE0-D3(BJ)": 10.45, "r²SCAN-D4": 10.27, "B2GP-PLYP-D3(BJ)": 10.92}, "agreement": "They agree on its sign, and span 0.65 eV (6% of ωB97M-V's).", "of_which_eV": {"zero-point": -0.24, "spin–orbit": 0.0}}]}], "notes": ["In ωB97M-V the lowest dissociative ionisation here is e⁻ + Zr(OMe)4(OMe2) → Zr(OMe)3(OMe2)⁺ + OCH3 + 2 e⁻, at 9.04 eV. It's the lowest in the other methods too.", "In ωB97M-V the lowest dissociative attachment here is e⁻ + Zr(OMe)4(OMe2) → Zr(OMe)4⁻ + Me2O, at 1.00 eV. It's the lowest in the other methods too."]}, "structures": [{"species": "Zr(OMe)4(OMe2)", "spin": "singlet", "in_ωB97X-D3(BJ)": {"parts": [{"part": "Zr", "count": 1, "Hirshfeld_charge_e": 0.77}, {"part": "OMe", "count": 1, "distances_Å": {"Zr–O": 1.972}, "Hirshfeld_charge_e": -0.25}, {"part": "OMe", "count": 1, "distances_Å": {"Zr–O": 1.982}, "Hirshfeld_charge_e": -0.26}, {"part": "OMe", "count": 1, "distances_Å": {"Zr–O": 1.933}, "Hirshfeld_charge_e": -0.22}, {"part": "OMe", "count": 1, "distances_Å": {"Zr–O": 1.954}, "Hirshfeld_charge_e": -0.24}, {"part": "OMe2", "count": 1, "distances_Å": {"Zr–O": 2.41}, "Hirshfeld_charge_e": 0.2}], "angles_degrees": {"O–Zr–O": [78, 81, 82, 98, 102, 116, 120, 175]}, "zero_point_energy_eV": 6.767, "atoms_Å": "Zr 0.000 0.000 0.000; C -1.928 -2.202 -1.216; O -0.786 -1.396 -1.149; H -2.489 -2.013 -2.151; H -2.610 -2.011 -0.366; H -1.653 -3.273 -1.200; C -1.010 2.970 -0.323; O -0.209 1.866 -0.637; H -0.391 3.818 0.026; H -1.741 2.733 0.473; H -1.575 3.310 -1.211; C -2.078 0.039 2.570; O -1.350 0.022 1.383; H -2.569 1.019 2.717; H -2.866 -0.736 2.559; H -1.424 -0.150 3.441; C 2.780 -0.976 1.520; O 1.624 -0.388 1.014; H 2.539 -1.734 2.288; H 3.434 -0.217 1.990; H 3.358 -1.477 0.721; C 0.995 0.148 -3.135; O 1.567 0.081 -1.829; C 2.624 1.024 -1.659; H 0.219 -0.625 -3.180; H 1.774 -0.046 -3.892; H 0.548 1.143 -3.301; H 3.425 0.822 -2.390; H 3.007 0.900 -0.639; H 2.241 2.050 -1.788"}}, {"species": "Zr(OMe)4(OMe2)⁺", "spin": "doublet", "⟨S²⟩_in_ωB97M-V": 0.75, "starts_relaxed": {"by the learned potential": 38, "by DFT": 3}, "in_ωB97X-D3(BJ)": {"parts": [{"part": "Zr", "count": 1, "Hirshfeld_charge_e": 0.81, "Hirshfeld_spin": 0.0}, {"part": "OMe", "count": 2, "distances_Å": {"Zr–O": 1.906}, "Hirshfeld_charge_e": -0.14, "Hirshfeld_spin": 0.0}, {"part": "OMe", "count": 1, "distances_Å": {"Zr–O": 2.29}, "Hirshfeld_charge_e": 0.28, "Hirshfeld_spin": 0.95}, {"part": "OMe", "count": 1, "distances_Å": {"Zr–O": 1.919}, "Hirshfeld_charge_e": -0.15, "Hirshfeld_spin": 0.04}, {"part": "OMe2", "count": 1, "distances_Å": {"Zr–O": 2.225}, "Hirshfeld_charge_e": 0.36, "Hirshfeld_spin": 0.0}], "angles_degrees": {"O–Zr–O": [82, 88, 90, 93, 95, 116, 119, 124, 174]}, "zero_point_energy_eV": 6.722, "atoms_Å": "Zr 0.000 0.000 0.000; C -2.028 -2.212 -1.391; O -1.128 -1.233 -0.918; H -2.828 -1.737 -1.980; H -2.479 -2.750 -0.542; H -1.495 -2.938 -2.025; C -1.001 3.162 0.064; O -0.521 1.837 0.070; H -0.330 3.813 0.647; H -2.011 3.204 0.503; H -1.056 3.542 -0.969; C -1.353 0.455 2.968; O -1.215 -0.397 1.900; H -1.024 1.485 2.764; H -2.400 0.401 3.330; H -0.763 0.005 3.800; C 2.398 -1.037 2.048; O 1.449 -0.517 1.148; H 2.431 -2.136 1.984; H 2.143 -0.747 3.081; H 3.398 -0.636 1.814; C 0.938 0.048 -3.132; O 1.336 0.248 -1.761; C 2.555 1.001 -1.622; H 0.021 -0.551 -3.118; H 1.737 -0.491 -3.663; H 0.753 1.023 -3.609; H 3.367 0.478 -2.148; H 2.785 1.057 -0.550; H 2.417 2.012 -2.035"}}, {"species": "Zr(OMe)4(OMe2)⁻", "spin": "doublet", "⟨S²⟩_in_ωB97M-V": 0.75, "starts_relaxed": {"by the learned potential": 38, "by DFT": 4}, "in_ωB97X-D3(BJ)": {"parts": [{"part": "Zr", "count": 1, "Hirshfeld_charge_e": 0.79, "Hirshfeld_spin": 0.04}, {"part": "OMe", "count": 1, "distances_Å": {"Zr–O": 2.051}, "Hirshfeld_charge_e": -0.37, "Hirshfeld_spin": 0.93}, {"part": "OMe", "count": 2, "distances_Å": {"Zr–O": 2.021}, "Hirshfeld_charge_e": -0.33, "Hirshfeld_spin": 0.0}, {"part": "OMe", "count": 1, "distances_Å": {"Zr–O": 2.022}, "Hirshfeld_charge_e": -0.35, "Hirshfeld_spin": 0.0}, {"part": "OMe2", "count": 1, "distances_Å": {"Zr–O": 2.027}, "Hirshfeld_charge_e": -0.4, "Hirshfeld_spin": 0.02}], "angles_degrees": {"O–Zr–O": [87, 88, 90, 91, 95, 119, 120, 121, 174]}, "zero_point_energy_eV": 6.466, "atoms_Å": "Zr 0.000 0.000 0.000; C -1.173 -2.896 -0.196; O -1.306 -1.573 -0.172; H 0.043 -1.941 -4.458; H -2.076 -3.503 -0.041; H -0.174 -3.333 -0.061; C 0.395 1.965 -2.416; O 0.783 0.878 -1.643; H 1.159 2.772 -2.389; H -0.566 2.397 -2.074; H 0.272 1.673 -3.481; C -1.820 2.550 0.738; O -1.451 1.407 0.056; H -1.589 3.472 0.160; H -2.911 2.567 0.946; H -1.292 2.631 1.712; C 1.605 0.263 2.680; O 0.558 0.613 1.835; H 1.228 -0.032 3.682; H 2.299 1.116 2.835; H 2.196 -0.584 2.279; C 0.586 -2.020 -3.503; O 1.591 -1.255 -0.060; C 2.829 -1.405 -0.655; H -0.046 -2.521 -2.756; H 1.508 -2.603 -3.652; H 0.840 -1.018 -3.127; H 2.961 -2.428 -1.068; H 3.659 -1.239 0.067; H 2.969 -0.688 -1.490"}}], "run_times": ["ωB97X-D3(BJ) relaxations of a neutral species, with its vibrations, and its single points in four functionals and with spin–orbit coupling, and its ions at that structure, its Hartree–Fock orbitals and its dipole in small fields, in PySCF, 2 runs (25 to 30 atoms): 1,706 to 2,511 s each on 16 vCPUs (AMD EPYC).", "search over the ions' shapes, conformers and spins, with the learned potential OrbMol-v2, 5 runs (5 to 30 atoms): 34 to 256 s each on 4 vCPUs (AMD EPYC).", "ωB97X-D3(BJ) relaxations of a cation, with its vibrations, and its single points in four functionals and with spin–orbit coupling, in PySCF, 2 runs (25 to 30 atoms): 1,099 to 3,308 s each on 16 vCPUs (AMD EPYC, Intel Xeon).", "ωB97X-D3(BJ) relaxations of an anion, with its vibrations, and its single points in four functionals and with spin–orbit coupling, in PySCF, 2 runs (25 to 30 atoms): 4,375 to 5,921 s each on 16 vCPUs (AMD EPYC).", "search over shapes, conformers and spins, with the learned potential OrbMol-v2 (25 atoms): 132 s on 4 vCPUs (AMD EPYC).", "ωB97X-D3(BJ) relaxations of an anion, in PySCF (25 atoms): 1,096 s on 8 vCPUs (AMD EPYC).", "ωB97X-D3(BJ) relaxations of a neutral species, with its vibrations, and its single points in four functionals and with spin–orbit coupling, and its ions at that structure, its Hartree–Fock orbitals and its dipole in small fields, in PySCF, 2 runs (5 to 9 atoms): 64 to 190 s each on 4 vCPUs (AMD EPYC).", "ωB97X-D3(BJ) relaxations of a cation, with its vibrations, and its single points in four functionals and with spin–orbit coupling, in PySCF, 2 runs (5 to 9 atoms): 71 to 198 s each on 4 vCPUs (AMD EPYC).", "ωB97X-D3(BJ) relaxations of an anion, with its vibrations, and its single points in four functionals and with spin–orbit coupling, in PySCF (5 atoms): 70 s on 4 vCPUs (AMD EPYC).", "ωB97X-D3(BJ) relaxations of a neutral species, with its vibrations, and its single points in four functionals and with spin–orbit coupling, and its ions at that structure, its Hartree–Fock orbitals and its dipole in small fields, in PySCF (21 atoms): 1,840 s on 8 vCPUs (AMD EPYC).", "ωB97X-D3(BJ) relaxations of a cation, with its vibrations, and its single points in four functionals and with spin–orbit coupling, in PySCF (21 atoms): 2,028 s on 8 vCPUs (AMD EPYC).", "ωB97X-D3(BJ) relaxations of an anion, with its vibrations, and its single points in four functionals and with spin–orbit coupling, in PySCF (21 atoms): 2,733 s on 8 vCPUs (AMD EPYC).", "ωB97X-D3(BJ) relaxations of an anion, in PySCF (9 atoms): 27 s on 4 vCPUs (AMD EPYC)."]}